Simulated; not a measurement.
{"formula": "Cu6NbVTe8", "space_group": "P-42m", "property": "refractive index and optical absorption", "method": {"name": "r²SCAN+rVV10 by independent particles, moved to HSE06's gap, without excitons, local fields, phonons or spin–orbit coupling", "program": "dft", "known_error": "In our tests on 54 crystals with direct gaps over 1.2 eV, it missed the refractive index measured below the gap by 3% on average, while Abbe numbers were about a quarter too high, and absorption near the edge was often only half the measured."}, "notes": ["If p, d or f levels of Te form a band edge, spin–orbit coupling mixes them, which can brighten a weak or forbidden transition, though not one that parity forbids.", "The onsets share the error of HSE06's gap. In our tests on nine compounds of Cu with an early transition metal, HSE06 was usually too wide, by 0.3 eV on average, and in two such oxides of Ag it was within 0.25.", "The remaining notes are on the crystal's structure and ground state.", "r²SCAN+rVV10 puts Cu's and Ag's filled d levels too high, so such a compound's gap is typically 0.6 to 1.1 eV too narrow, and can close."], "caution": "Some of these results are doubtful; see the notes after them.", "values": {"refractive_index_at_long_wavelengths": 3.28, "electronic_permittivity": 10.7, "refractive_index_at_589_nm": 4.4, "refractive_index_at_589_nm_by_polarisation": {"across c": 4.31, "along c": 4.58}, "birefringence_at_long_wavelengths": 0.004, "birefringence_at_589_nm": 0.272, "abbe_number": null, "onset_of_direct_absorption_at_1_per_μm_eV": 1.68, "onset_above_band_gap_eV": 0.33, "onset_of_direct_absorption_at_10_per_μm_eV": 1.9, "direct_absorption_at_589_nm_per_μm": 28, "efficiency_of_an_ideal_solar_cell_0.5_μm_thick_by_direct_absorption_percent": 23.0}, "structure": {"cell": {"a": 5.877, "c": 11.739}, "sites": [["Cu", "2e", 0.5, 0, 0], ["Cu", "2f", 0.5, 0, 0.5], ["Cu", "2g", 0, 0, 0.2506], ["Nb", "1a", 0, 0, 0], ["V", "1c", 0, 0, 0.5], ["Te", "4n", 0.252, 0.252, 0.3745], ["Te", "4n", 0.2606, 0.2606, 0.8691]], "relaxed_in": "r²SCAN+rVV10", "starting_structure": "a guess, made by putting other elements into another crystal's structure, and relaxing or resizing it with learned potentials"}, "ground_state": {"method": "r²SCAN+rVV10", "program": "dft", "energy_above_hull_meV_per_atom": 0, "magnetic_order": "none"}, "notes_on_the_results": {"notes": ["Every transition is moved up by 0.38 eV, which makes the least direct gap 1.36 eV, as in HSE06. That is also its band gap, to within 0.02 eV. The calculated cell is nearly 8 copies of a smaller one, whose bands it folds together, so the least direct gap here may be an indirect gap of that smaller cell.", "The transition across r²SCAN+rVV10's least direct gap, at M in this cell's folded zone, is weak: its Kane energy 2|p|²/m is 0.02 eV, as a mean over polarisations (0.03 across c and 0.00 along c). That is summed over the 3 transitions within about 0.03 eV of the lowest. The first transition at that point whose mean Kane energy is 1 eV or more lies 0.67 eV higher.", "Direct absorption that is under 1 per μm, but can still matter in a thick piece, begins at the least direct gap of 1.36 eV.", "The polarisations' onsets lie close together: their spread, from where one reaches 1 per μm to where all do, is 0.04 eV.", "Up to 8 eV, the mean ε₂, smoothed by 0.1 eV, has peaks of 15 at 2.6 eV, 12 at 3.3 eV, 10 at 5.4 eV and 7.7 at 6.8 eV.", "Light of 589 nm lies above the direct gap, so the index there is the real part of a complex one, which we haven't tested and which can change fast with the wavelength. The mean index doesn't rise from 656 nm to 486, where it is 4.42 and 4.04, so it has no Abbe number.", "Sunlight (AM1.5G) offers 34.6 mA/cm² above the band gap of 1.35 eV, of which a film 500 nm thick on a mirror, with no reflection at its front, absorbs 23.9. With only the radiative loss of a perfect absorber with that gap, a film's efficiency would be 23.0%.", "Spin–orbit coupling, which is left out, narrows the band gap by 0.11 eV, and may move the onsets by as much."]}, "run_times": {"this_property": ["HSE06 single point with band energies (16 atoms, 75 k-points, bands at 8 k-points): 60 s on 32 vCPUs (AMD EPYC).", "r²SCAN+rVV10 single point with independent-particle optics (16 atoms, 72 k-points, 218 bands, k·p interpolation between the k-points): 3.1 min on 4 vCPUs (AMD EPYC).", "r²SCAN+rVV10 single point with independent-particle optics (16 atoms, 72 k-points, 1 k-point for the optics, 35 empty bands): 1.9 min on 4 vCPUs (AMD EPYC).", "Together these used 52 vCPU-minutes."]}}